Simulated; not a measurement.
{"formula": "Rb5AgBi2", "space_group": "R-3m", "property": "band gap", "method": {"name": "HSE06, without phonons or spin–orbit coupling, but for the values that name the coupling", "program": "dft", "known_error": "In our tests on 56 compounds of Tl, Pb or Bi, HSE06 without spin–orbit coupling missed the measured gap by 0.5 eV on average, and was usually too wide."}, "notes": ["The change that spin–orbit coupling makes to the gap is from HSE06 made self-consistent with it.", "The gap with the coupling is the one to compare with measurement.", "In our tests on 16 gaps under 4 eV, HSE06 with the coupling was 0.2 eV narrower than measured on average, and it can be 1 eV narrower in an ionic crystal.", "Coordinates of k are in the reciprocal axes of the conventional cell.", "The remaining notes are on the crystal's structure and ground state.", "The ground state's two gaps alone don't show whether spin–orbit coupling has inverted the bands."], "caution": "Some of these results are doubtful; see the notes after them.", "values": {"band_gap_eV": 0.76, "gap_type": "indirect", "valence_top_at": "zone-boundary point k = (0.5, 0, 0.5)", "conduction_bottom_at": "Γ", "least_direct_gap_eV": 0.98, "least_direct_gap_at": "Γ", "band_gap_with_spin_orbit_eV": 0.35, "least_direct_gap_with_spin_orbit_eV": 0.55}, "structure": {"cell": {"a": 6.251, "c": 29.997}, "sites": [["Rb", "3a", 0, 0, 0], ["Rb", "6c", 0, 0, 0.1347], ["Rb", "6c", 0, 0, 0.2831], ["Ag", "3b", 0, 0, 0.5], ["Bi", "6c", 0, 0, 0.4086]], "relaxed_in": "r²SCAN+rVV10", "starting_structure": "a calculated one from the Alexandria database"}, "ground_state": {"method": "r²SCAN+rVV10", "program": "dft", "energy_above_hull_meV_per_atom": 0, "band_gap_eV": 0.66, "band_gap_with_spin_orbit_eV": 0.33, "magnetic_order": "none"}, "notes_on_the_results": {"notes": ["In so narrow a gap the coupling may have inverted the bands, which this calculation doesn't check."]}, "run_times": {"this_property": ["HSE06 single point with band energies, 3 runs (8 atoms): from 19 s (25 k-points, bands at 3 k-points) to 41 s (49 k-points, bands at 3 k-points) on 16 vCPUs (Intel Xeon), summing to 86 s.", "HSE06+SOC single point with band energies (8 atoms, 36 k-points, bands at 2 k-points): 1.8 min on 32 vCPUs (Intel Xeon).", "Together these used 80 vCPU-minutes."]}}